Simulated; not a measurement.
{"formula": "InGa3N4", "space_group": "P-43m", "property": "point defect", "of": {"defect": "Si on Ga's site"}, "method": {"name": "r²SCAN supercell at one k-point, searched from several starting structures in PBEsol, corrected for its size, and set against HSE06's band edges", "program": "VASP 6.6.1, with our DFT code for the band edges and the permittivity, and pydefect 0.10.1 for the correction", "known_error": "Twenty donors' levels were 0.15 eV from measured ones on average, but the seven deeper than 0.1 eV were 0.4 off and the worst 1.4; formation energies were 0.5 eV off for Schottky and Frenkel pairs, nearly all in halides, and a like calculation of neutral oxygen vacancies was 0.8 eV off."}, "notes": ["Charges from +1 to −1 were calculated, in a supercell of 72 atoms whose images lie 10.3 Å apart. There, at one mean-value k-point, away from Γ, VASP relaxed nine defect structures with PBEsol, and then, with r²SCAN, the best at each charge that the defect held. A relaxation stops, often at its first step in the second functional, once it is predicted to gain under 4 meV more in the first or 8 meV in the second, and that gain is counted. One that runs out of steps may have up to 50 meV left. The size correction (after Kumagai and Oba) uses a static permittivity of 11.0.", "Only the nearest neighbours are listed, so longer bonds may be left out.", "The remaining notes are on the crystal's structure and ground state.", "The gap in r²SCAN is typically 20 to 30% too narrow, by our tests."], "caution": "Some of these results are doubtful; see the notes after them.", "structure": {"cell": {"a": 4.623}, "sites": [["In", "1a", 0, 0, 0], ["Ga", "3c", 0, 0.5, 0.5], ["N", "4e", 0.2645, 0.2645, 0.2645]], "relaxed_in": "r²SCAN", "starting_structure": "a calculated one from the Alexandria database"}, "values": {"host_band_gap_eV": 2.14, "stable_charges": [1, 0], "further_charges_may_be_stable": true, "transition_levels": [{"charges": "+1/0", "above_valence_band_eV": 2.13, "below_conduction_band_eV": 0.02, "kind": "shallow donor"}], "formation_energy_with_fermi_level_at_valence_band_top_eV": {"+1": -1.6, "0": 0.52}, "formation_energy_with_fermi_level_in_mid_gap_eV": -0.53, "growth_for_these_energies": {"chemical_potentials_from_elements_at_0_K_eV": {"Si": -2.73, "Ga": -1.11}, "in_equilibrium_with": ["the phases into which the crystal would decompose, in its place", "elemental In", "solid GaN from the Materials Project", "solid InN from the Materials Project", "solid Si₃N₄ from the Materials Project"]}}, "ground_state": {"method": "r²SCAN", "program": "our DFT code", "energy_above_hull_meV_per_atom": 55, "magnetic_order": "none"}, "notes_on_the_results": {"notes": ["Aligned by the mean electrostatic potential, HSE06's valence-band top lies 0.53 eV below r²SCAN's, and its conduction-band bottom 0.24 eV above r²SCAN's, whose gap is 1.37 eV with the supercell's settings. Unless it is said below, a deep level stays put while those edges move, so its depth changes by that edge's shift.", "The level (+1/0) is shallow: no deeper state of its electron was found by a search that began in PBEsol, and a hydrogen-like model with a calculated band mass of 0.14 free-electron masses binds it by roughly 0.016 eV.", "At a charge of +1, it has 4 N at 1.79 Å, where Ga had 4 N at 1.97 Å.", "By these energies the crystal can't form from N₂ at 1000 K and 1 bar (−1.03 eV for N), so, of the growths that its competing phases allow, the one that needs the least of that gas is taken, whether or not it is the best. These energies put the crystal 55 meV per atom above its competing phases of other formulas, so it is taken as level with them, which narrows the chemical potentials' range or fixes them.", "At a charge of −1 the extra electrons spread widely from each of the search's usual starting structures that settled in PBEsol, whose conduction band lies too low. So three distorted starting structures were relaxed again at a k-point where that band lies 0.93 eV higher. None gave a settled structure with those electrons localised in the gap. A DX centre isn't ruled out.", "With the Fermi level less than 1.60 eV above the valence-band top its energy is below zero, so it would form until it had pushed the Fermi level back. No growth is in equilibrium with so unstable a crystal. Its own atoms' chemical potentials are on average 0.05 eV higher than those that are used, and one element's may be many times that, which would shift the formation energies, but not the levels."]}, "run_times": {"this_property": ["Our DFT code, r²SCAN single point (8 atoms, 5×5×5 k-mesh): 5 s on 4 vCPUs (Intel Xeon Platinum 8375C).", "Our DFT code, HSE06 single point (8 atoms, 128 k-points): 11 s on 16 vCPUs (AMD EPYC).", "Our DFT code, r²SCAN single point with band energies (8 atoms, 256 k-points, bands at 4 k-points): 3 s on 4 vCPUs (Intel Xeon 6975P-C).", "Our DFT code, r²SCAN DFPT Γ-point phonons, permittivity and Born charges with their ground state (8 atoms, 256 k-points, further k-points of its own for the field's response): 55 s on 4 vCPUs (Intel Xeon 6975P-C).", "pydefect, finite-size charge corrections, 8 runs: 2 s each on 4 vCPUs (AMD EPYC), summing to 16 s.", "Its runs, timed or not, include those on the perfect crystal, and any on an element, but not those behind its hull of competing phases."]}}